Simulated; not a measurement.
{"formula": "BaRhH3", "space_group": "C222_1", "property": "effective masses", "method": {"name": "r²SCAN without spin–orbit coupling or phonons, as the bare bands' conductivity masses, averaged over each edge's carriers at 300 K", "program": "The DFT code and BoltzTraP2 26.3.1", "known_error": "We have no test on the edges of a gap that may lie between d levels, whose masses depend strongly on the functional."}, "notes": ["A carrier's mass is the harmonic mean over directions.", "The distance to the next band is the least at one k-point, among the states within 0.1 eV of the edge.", "Coordinates of k are in the reciprocal axes of the conventional cell."], "structure": {"cell": {"a": 4.419, "b": 13.102, "c": 5.049}, "sites": [["Ba", "4b", 0, 0.1269, 0.25], ["Rh", "4b", 0, 0.4094, 0.25], ["H", "4a", 0.5289, 0, 0], ["H", "8c", 0.0045, 0.3191, 0.0314]], "relaxed_in": "r²SCAN", "starting_structure": "a calculated one from the Alexandria database"}, "values": {"electron_mass_mₑ": 0.36, "electron_masses_by_direction_mₑ": {"along a": 0.18, "along c": 0.42, "along b": 2.7}, "electron_density_of_states_mass_mₑ": 1.0, "effective_density_of_conduction_states_at_300_K_per_cm3": 2.6e+19, "conduction_bottom_at": "zone-boundary point k = (0.5, 0.5, 0)", "distance_to_the_next_conduction_band_eV": 0.38, "hole_mass_mₑ": 0.86, "hole_masses_by_direction_mₑ": {"along a": 0.33, "along c": 2.4, "along b": 21}, "hole_density_of_states_mass_mₑ": 3.0, "effective_density_of_valence_states_at_300_K_per_cm3": 1.3e+20, "valence_top_at": "near k = (0.5, 0, 0)", "distance_to_the_next_valence_band_eV": 0.0}, "ground_state": {"method": "r²SCAN", "program": "dft", "energy_above_hull_meV_per_atom": 25, "magnetic_order": "none"}, "notes_on_the_results": {"notes": ["The remaining notes are on the crystal's structure and ground state.", "At its size, the gap in r²SCAN is typically 20 to 40% too narrow, by our tests, and can be under half the real one."]}, "run_times": {"this_property": ["r²SCAN single point with band energies, 3 runs (10 atoms, 144 k-points): from 20 s (bands at 1 k-point) to 41 s (bands at 86 k-points) on 4 vCPUs (Intel Xeon), summing to 94 s.", "r²SCAN single point with band energies, 4 runs (10 atoms, 144 k-points): from 8 s to 12 s (both of those: bands at 320 k-points) on 16 vCPUs (Intel Xeon), summing to 42 s.", "BoltzTraP2, band interpolation and Boltzmann transport (10 atoms, 4 bands, 549 irreducible k-points): 33 s on 4 vCPUs (Intel Xeon).", "Together these used 20 vCPU-minutes."]}}